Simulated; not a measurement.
{"title": "Dissociative adsorption, on bare β-Ga₂O₃(010): H₂O dissociates at a bond to H", "sort": "dissociative adsorption", "process": "Steps of this sort occur in chemical vapour and atomic layer deposition. These molecules and this surface are one of many combinations that were calculated for comparison, and need not be a working process.", "equation": "H₂O → OH* + H*", "notation": "A star marks what is bound to the surface.", "surface": "bare β-Ga₂O₃(010)", "molecules": ["H₂O, water"], "series": [{"series": "on several surfaces: H₂O dissociates at a bond to H", "what_changes": "the surface", "here": "bare β-Ga₂O₃(010)"}, {"series": "on bare β-Ga₂O₃(010): HY dissociates at a bond to H", "what_changes": "the molecule HY", "here": "H₂O"}], "method": {"slab": "The slab was cut from the bulk crystal, with 6 planes, of which the lowest 2 are held. Its back is bare and relaxed. The cell has r²SCAN+rVV10's own lattice constants. For this record DFT relaxed all but the 40 held atoms of the slab's 120 (Ga₄₈O₇₂), in a periodic cell of 11.59 by 12.21 Å at 104° (1.37 nm²) that is 22.5 Å high.", "dft": "Plane-wave PAW DFT in our DFT code, with a cutoff of 540 eV (around which the plane waves fade out), the Γ point alone, Gaussian smearing of 0.01 eV and a dipole correction. Each gas is one molecule in a box, at the same cutoff. Structures were converged on r²SCAN+rVV10's own forces, to 0.03 eV/Å unless a doubt says otherwise, by our optimiser, in which a learned potential only chooses the next point. Each energy is then a single point with a search for lower electronic states, magnetic ones included. The values in HSE06-D3(BJ), rev-vdW-DF2, RPBE and ωB97M-V are such single points on r²SCAN+rVV10's structures, and not those methods' own minima or saddles. RPBE has no dispersion term, so can put a state that dispersion binds, as it does a large adsorbed molecule, far too high.", "search": "Paths were searched with the potential PET-MAD (PET-MAD-S 1.6, learned from r²SCAN without spin), with D3(BJ) added. From 8 choices of reacting atoms it relaxed 209 poses with the bonds half made, tried to climb from 31 of them to saddles, and drove the bonds from 20 other starts, and found 28 paths, repeats included. The choices were of these sorts: with the molecule's H brought to an O atom bonded to two Ga, and its O to a Ga atom bonded to three O, across the bond between those; with the molecule's H brought to an O atom bonded to two Ga, and its O to a Ga atom bonded to three O; with the molecule's H brought to an O atom bonded to three Ga, and its O to a Ga atom bonded to three O, across the bond between those; with the molecule's H brought to an O atom bonded to two Ga, and its O to a Ga atom bonded to four O; with the molecule's H brought to an O atom bonded to two Ga, and its O to a Ga atom bonded to four O, across the bond between those; with the molecule's H brought to an O atom bonded to three Ga, and its O to a Ga atom bonded to four O, across the bond between those. A second learned potential made 152 further searches for saddles and relaxed 200 poses of the adsorbed gas. One of the lowest paths was then tried in DFT. A lower path, or another reaction altogether, may exist. Any barrier between the gas and the path's start wasn't searched for in DFT.", "zero_point_terms": "They are harmonic, from the vibrations of 10 atoms at and around the reacting bonds, with all the others held. Each is for r²SCAN+rVV10's own states, and needn't suit a method whose value is between others."}, "known_errors": ["This sort of step missed our check against measurements. Against 2 measured activation energies of water's and methanol's sticking on Si(001), with zero-point terms added, r²SCAN+rVV10 was off by 0.45 eV on average (123% of their mean size), and too low in each. On the same structures the error was 0.27 eV (74%) in HSE06-D3(BJ), 0.33 eV (92%) in rev-vdW-DF2, 0.15 eV (40%) in RPBE. An apparent activation energy of sticking is only a rough measure of the saddle's energy from the gas. No precursor was checked.", "In 97 random steps of this kind, searched with one potential, a second search with twice the tries found a path more than 0.1 eV lower, or one with no barrier, in 16, where barriers averaged 0.9 eV. Three slower ones hadn't ended, and neither search can find a mechanism that wasn't among its routes.", "On our structures, mostly of non-metals, VASP's single points repeated 133 of r²SCAN+rVV10's barriers to 0.008 eV on average (1% of their mean size), and 159 reaction energies to 0.012 eV (1%). A finer k-mesh moved such values by under 0.01 eV on average (under 1%), and by 0.17 eV at most.", "Energies are electronic ones, extrapolated to no smearing, with no zero-point, thermal or entropy terms and no spin–orbit coupling. They hold for this slab and coverage, and the slab's size wasn't varied for this case."], "reacting_bonds": {"site_and_mechanism": "with the molecule's H brought to an O atom bonded to two Ga, and its O to a Ga atom bonded to three O", "bonds_to_form": ["H122–O111", "O121–Ga101"], "bonds_to_break": ["H122–O121"]}, "outcome": "No barrier was found along this path. DFT followed it downhill to the reacted state. It starts 0.34 eV below the reactants apart, with the gas's nearest atom 2.5 Å from one of the surface's. That took a rough scan of the bonds' lengths out of a shallow minimum, which rose by no more than 0.01 eV. The gas can also stay whole, as the adsorbed complex, and the barrier from that is unknown.", "values": [{"quantity": "barrier from the path's start to its end", "definition": "No saddle was found, in r²SCAN+rVV10. The other methods didn't test that.", "eV": {"r²SCAN+rVV10": 0.0}}, {"quantity": "adsorption energy", "definition": "The energy of the adsorbed complex less that of the reactants apart. It's negative where the gas binds, before it reacts. Only places near the reacting sites were searched.", "eV": {"r²SCAN+rVV10": -1.75, "HSE06-D3(BJ)": -1.65, "rev-vdW-DF2": -1.53, "RPBE": -1.03, "ωB97M-V": -1.65}, "agreement": "The slab's 4 methods with dispersion agree on the sign, and span 0.22 eV, or 13% of r²SCAN+rVV10's value. RPBE, without dispersion, has the same sign as r²SCAN+rVV10.", "zero_point_term_to_add_eV": {"r²SCAN+rVV10": 0.07}}, {"quantity": "reaction energy", "definition": "The energy of the path's end less that of the reactants apart. It's negative where the step releases energy. The product is the minimum in which this path ends, and may not be the lowest.", "eV": {"r²SCAN+rVV10": -1.85, "HSE06-D3(BJ)": -1.76, "rev-vdW-DF2": -1.62, "RPBE": -1.13, "ωB97M-V": -1.79}, "agreement": "The slab's 4 methods with dispersion agree on the sign, and span 0.23 eV, or 12% of r²SCAN+rVV10's value. RPBE, without dispersion, has the same sign as r²SCAN+rVV10.", "zero_point_term_to_add_eV": {"r²SCAN+rVV10": 0.1}}, {"quantity": "reaction energy to the lowest product found", "definition": "The same equation's energy, to the lowest product of a separate search over sites and conformers, which a learned potential proposed and DFT relaxed. No path to that product was calculated. This case's series take this value. Its route or site, before it relaxed: with the molecule's H brought to an O atom bonded to two Ga, and its O to a Ga atom bonded to three O, across the bond between those. In it Ga104 is bonded to O116, O98, O111 and O121; O111 is bonded to H122, Ga104 and Ga85; O121 is bonded to H123, Ga104 and Ga102; H122 is bonded to O111.", "eV": {"r²SCAN+rVV10": -2.69, "HSE06-D3(BJ)": -2.6, "rev-vdW-DF2": -2.35, "RPBE": -1.87, "ωB97M-V": -2.7}, "agreement": "The slab's 4 methods with dispersion agree on the sign, and span 0.35 eV, or 13% of r²SCAN+rVV10's value. RPBE, without dispersion, has the same sign as r²SCAN+rVV10."}], "states": {"about": "All of these are r²SCAN+rVV10's, unless a key names another method. An atom's number is its place in the cell, and a bonded neighbour is any atom within about 1.3 times the sum of the covalent radii, which at a saddle can be a mere contact. Energies count from the surface before the step, with any arriving gas far away. Stiff vibrations are the harmonic ones above 1300 cm⁻¹, of the atoms around the reacting bonds alone. A slab's gap and edges are those of the whole thin slab at its k-points, surface states and underside included, so they aren't the material's own. Where a molecule has no bound empty level, its LUMO is a state of its box. The dipole is the whole cell's, and is positive where its positive end is on top.", "in_order": [{"state": "the surface before the step", "is": "a minimum", "bonded_neighbours_Å": {"Ga101": "O110 1.73, O113 1.79, O99 1.83", "O111": "Ga104 1.73, Ga85 1.85"}, "bader_charges_e": {"Ga101": 1.85, "O111": -1.24}, "gap_eV": {"r²SCAN+rVV10": 1.92, "HSE06-D3(BJ)": 3.11}, "band_edges_from_the_vacuum_eV": {"r²SCAN+rVV10": {"highest_filled": -6.41, "lowest_empty": -4.48}, "HSE06-D3(BJ)": {"highest_filled": -7.19, "lowest_empty": -4.08}}, "dipole_e_Å": 0.0}, {"state": "the arriving gas", "is": "a molecule of H₂O", "lengths_Å": {"H122–O121": 0.96}, "stiff_vibrations_per_cm": [1642, 3811, 3913], "bonded_neighbours_Å": {"O121": "H122 0.96, H123 0.96", "H122": "O121 0.96"}, "bader_charges_e": {"O121": -1.13, "H122": 0.57}, "homo_lumo_gap_eV": {"r²SCAN+rVV10": 7.22, "HSE06-D3(BJ)": 7.97}}, {"state": "the adsorbed complex", "is": "a minimum off the path, the lowest that was found with the gas whole, which may lie at another site", "energy_eV": -1.75, "lengths_Å": {"H122–O121": 1.09, "O121–Ga101": 1.95, "H122–O111": 1.39}, "stiff_vibrations_per_cm": [1585, 1775, 3816], "bonded_neighbours_Å": {"Ga101": "O110 1.76, O113 1.83, O99 1.87, O121 1.95", "O111": "Ga104 1.76, Ga85 1.93", "O121": "H123 0.96, H122 1.09, Ga101 1.95", "H122": "O121 1.09"}, "bader_charges_e": {"Ga101": 1.94, "O111": -1.27, "O121": -1.23, "H122": 0.65, "sum over the atoms from the gas": 0.03}, "gap_eV": {"r²SCAN+rVV10": 1.94, "HSE06-D3(BJ)": 3.12}, "dipole_e_Å": 0.32}, {"state": "the path's start", "is": "no minimum, but the point from which DFT's free relaxation began, as the potential's search placed it", "energy_eV": -0.34, "lengths_Å": {"H122–O111": 2.49, "O121–Ga101": 3.51, "H122–O121": 0.96}}, {"state": "the path's end", "is": "a minimum", "energy_eV": -1.85, "lengths_Å": {"H122–O111": 1.02, "O121–Ga101": 1.84, "H122–O121": 1.6}, "stiff_vibrations_per_cm": [2736, 3845], "bonded_neighbours_Å": {"Ga101": "O110 1.78, O121 1.84, O113 1.86, O99 1.90", "O111": "H122 1.02, Ga104 1.81, Ga85 1.99", "O121": "H123 0.96, Ga101 1.84", "H122": "O111 1.02"}, "bader_charges_e": {"Ga101": 1.94, "O111": -1.29, "O121": -1.24, "H122": 0.66, "sum over the atoms from the gas": -0.01}, "gap_eV": {"r²SCAN+rVV10": 1.95, "HSE06-D3(BJ)": 3.13}, "dipole_e_Å": 0.16, "other_bonds_since_the_reactants": "O90–Ga104 formed"}]}, "structures": {"about": "Positions in Å of the reacting groups and the atoms that hold them, with the vacuum along +z. The slab is periodic in its plane, so two bonded atoms may be printed a cell apart. The minima and saddles are r²SCAN+rVV10's.", "the path's start": "Ga85 4.48 -1.88 12.35; O99 4.25 0.05 12.26; Ga101 4.40 1.37 13.53; Ga104 7.22 -1.45 13.43; O110 6.01 1.94 13.81; O111 5.62 -1.95 13.84; O113 2.86 2.27 13.77; O121 4.78 -0.45 16.51; H122 5.04 -1.32 16.18; H123 5.30 -0.31 17.30", "the path's end": "Ga85 4.35 -1.89 12.22; O99 4.25 0.01 12.24; Ga101 4.34 1.16 13.75; Ga104 7.24 -1.79 13.20; O110 5.84 2.10 13.70; O111 5.55 -2.01 13.80; O113 2.84 2.26 13.69; O121 4.26 -0.15 15.05; H122 5.15 -1.33 14.44; H123 4.50 0.18 15.93"}, "run_times": ["search for the step's paths with the learned potential PET-MAD and D3(BJ) (123 atoms): 2,166 s on 16 vCPUs (Intel Xeon).", "first guesses at the step's saddles with the learned potential PET-MAD and D3(BJ) (123 atoms): 326 s on 16 vCPUs (AMD EPYC).", "searches for saddles and their ends with a learned potential, and not DFT, 3 runs (123 atoms): 15 to 228 s each on one shared H100.", "turning groups about their bonds, with no energies: 2 s on 4 vCPUs (AMD EPYC).", "relaxations with a learned potential, and not DFT, 2 runs (123 atoms): 23 to 56 s each on one shared H100.", "checks of the proposed structures with the learned potential PET-MAD and D3(BJ), 2 runs (123 atoms): 34 to 123 s each on 8 vCPUs (AMD EPYC).", "r²SCAN+rVV10 relaxation in our DFT code, with the learned potential PET-MAD choosing the steps, 9 runs (120 to 123 atoms): 36 to 74 s each on 16 vCPUs (AMD EPYC, Intel Xeon).", "r²SCAN+rVV10 single point in our DFT code, with a search for lower electronic states, 11 runs (120 to 123 atoms): 46 to 158 s each on 16 vCPUs (AMD EPYC, Intel Xeon, Intel Xeon 6975P-C).", "r²SCAN+rVV10 relaxation of a molecule in our DFT code, with the learned potential PET-MAD choosing the steps (3 atoms): 12 s on 8 vCPUs (AMD EPYC).", "r²SCAN+rVV10 single point of a molecule in our DFT code, with a search for lower electronic states (3 atoms): 15 s on 8 vCPUs (AMD EPYC).", "r²SCAN+rVV10 search for saddles and their ends in our DFT code, with the learned potential PET-MAD choosing the steps (123 atoms): 228 s on 16 vCPUs (Intel Xeon).", "search for the lowest product with the learned potential PET-MAD and D3(BJ) (123 atoms): 443 s on 16 vCPUs (AMD EPYC).", "rev-vdW-DF2 single point in our DFT code, with a search for lower electronic states, 2 runs (120 to 123 atoms): 39 to 48 s each on 16 vCPUs (AMD EPYC).", "RPBE single point in our DFT code, with a search for lower electronic states, 2 runs (120 to 123 atoms): 24 to 53 s each on 16 vCPUs (AMD EPYC, Intel Xeon).", "HSE06-D3(BJ) single point in our DFT code, with a search for lower electronic states (123 atoms): 15 s on one H100.", "ωB97M-V single point in our DFT code, with a search for lower electronic states (123 atoms): 29 s on one H100.", "rev-vdW-DF2 single point of a molecule in our DFT code, with a search for lower electronic states (3 atoms): 11 s on 8 vCPUs (AMD EPYC).", "RPBE single point of a molecule in our DFT code, with a search for lower electronic states (3 atoms): 6 s on 8 vCPUs (AMD EPYC).", "HSE06-D3(BJ) single point of a molecule in our DFT code, with a search for lower electronic states (3 atoms): 12 s on 8 vCPUs (AMD EPYC).", "ωB97M-V single point of a molecule in our DFT code, with a search for lower electronic states (3 atoms): 34 s on 8 vCPUs (AMD EPYC).", "HSE06-D3(BJ) single point in our DFT code, with a search for lower electronic states (120 atoms): 17 s on one H200.", "ωB97M-V single point in our DFT code, with a search for lower electronic states (120 atoms): 25 s on one H200.", "rev-vdW-DF2 single points on 2 structures in our DFT code, with a search for lower electronic states (123 atoms): 210 s on 16 vCPUs (Intel Xeon).", "RPBE single points on 2 structures in our DFT code, with a search for lower electronic states (123 atoms): 66 s on 16 vCPUs (AMD EPYC).", "HSE06-D3(BJ) single points on 2 structures in our DFT code, with a search for lower electronic states (123 atoms): 31 s on one H100.", "ωB97M-V single points on 2 structures in our DFT code, with a search for lower electronic states (123 atoms): 67 s on one H100.", "r²SCAN+rVV10 force constants by finite differences in our DFT code, 3 runs (120 to 123 atoms): 231 to 1,035 s each on 16 vCPUs (AMD EPYC, Intel Xeon).", "r²SCAN+rVV10 force constants by finite differences in our DFT code (3 atoms): 35 s on 8 vCPUs (AMD EPYC)."]}